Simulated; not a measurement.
{"formula": "CaGe2O5", "space_group": "P-1", "property": "point defect", "of": {"defect": "interstitial H"}, "method": {"name": "r²SCAN supercell at one k-point, searched from several starting structures in PBEsol, corrected for its size, and set against HSE06's band edges", "program": "VASP 6.6.1, with our DFT code for the band edges and the permittivity, and pydefect 0.10.1 for the correction", "known_error": "Hydrogen's levels were 0.07 eV from measured ones on average in eight semiconductors, though in wide gaps it came out deep where a shallow state is also seen; formation energies were 0.5 eV off for Schottky and Frenkel pairs, nearly all in halides, and a like calculation of neutral oxygen vacancies was 0.8 eV off."}, "notes": ["Charges from +1 to −1 were calculated, in a supercell of 80 atoms whose images lie 9.9 Å apart. There, at one mean-value k-point, away from Γ, VASP relaxed eleven defect structures with PBEsol, and then, with r²SCAN, the best at each charge that the defect held. A relaxation stops, often at its first step in the second functional, once it is predicted to gain under 4 meV more in the first or 8 meV in the second, and that gain is counted. One that runs out of steps may have up to 50 meV left. The size correction (after Kumagai and Oba) uses a static permittivity of 10.7 to 12.1 by axis.", "Only its likeliest places were calculated, so a lower one may have been missed. Only the nearest neighbours are listed, so longer bonds may be left out. HSE06 often makes so wide a gap too narrow, by a few tenths of an eV or, in the widest, by over 2 eV, so levels may lie further from one edge or both than is given, and one just inside the true gap may be missed. The edges' error also passes into the formation energies of charged states, and of those with a shallow or localised carrier.", "The remaining notes are on the crystal's structure and ground state.", "The gap in r²SCAN is typically 20 to 30% too narrow, by our tests."], "caution": "Some of these results are doubtful; see the notes after them.", "values": {"host_band_gap_eV": 4.62, "stable_charges": [1, -1], "transition_levels": [{"charges": "+1/-1", "above_valence_band_eV": 4.13, "below_conduction_band_eV": 0.5}], "formation_energy_with_fermi_level_at_valence_band_top_eV": {"+1": -1.98, "-1": 6.28}, "formation_energy_with_fermi_level_in_mid_gap_eV": 0.33, "growth_for_these_energies": {"favours_the_defect": "most", "chemical_potentials_from_elements_at_0_K_eV": {"H": -0.71}, "in_equilibrium_with": ["H₂ gas at 1000 K and 1 bar"]}}, "structure": {"cell": {"a": 5.424, "b": 5.536, "c": 6.882, "alpha": 105.19, "beta": 101.96, "gamma": 106.73}, "sites": [["Ca", "2i", 0.3387, 0.6807, 0.2308], ["Ge", "1a", 0, 0, 0], ["Ge", "1b", 0, 0, 0.5], ["Ge", "2i", 0.3113, 0.6807, 0.7421], ["O", "2i", 0.068, 0.9299, 0.2459], ["O", "2i", 0.0787, 0.6851, 0.8849], ["O", "2i", 0.2597, 0.3571, 0.5812], ["O", "2i", 0.3, 0.8867, 0.589], ["O", "2i", 0.3777, 0.2346, 0.0656]], "relaxed_in": "r²SCAN", "starting_structure": "a measured one from the Crystallography Open Database"}, "ground_state": {"method": "r²SCAN", "program": "our DFT code", "energy_above_hull_meV_per_atom": 0, "magnetic_order": "none"}, "notes_on_the_results": {"notes": ["Aligned by the mean electrostatic potential, HSE06's valence-band top lies 0.84 eV below r²SCAN's, and its conduction-band bottom 0.33 eV above r²SCAN's, whose gap is 3.46 eV with the supercell's settings. Unless it is said below, a deep level stays put while those edges move, so its depth changes by that edge's shift.", "The level (+1/−1) takes more than one electron at once (negative U), and there the charge 0 lies 0.29 eV higher with its electron self-trapped (and its self-interaction taken out).", "At a charge of +1, it has 1 O at 0.98 Å. At a charge of −1, it has 2 Ge at 1.63 to 1.88 Å.", "The following capture's numbers are only for information, and aren't settled, since one of its two states is never stable. At a charge of 0 the defect can capture a hole from the valence-band top, which frees 4.42 eV. The atoms then move, by 3.6 amu^½ Å in mass-weighted distance, and give 1.81 eV to phonons, so the emission peaks at 2.61 eV. Of that relaxation, 0.38 eV is the correction for the cell's size, mostly for the ions' polarisation beyond it. The motion and its forces are only those within the cell. By the forces that set off that motion, the phonons' mean energy is 65 meV, and so the Huang–Rhys factor is 28. That makes the band 0.81 eV wide at half its height in the cold, and 0.87 eV at 300 K. The two states' parabolas cross 0.94 eV up, which is the classical barrier to capture without light. Any error in HSE06's gap passes into these energies. This capture is at the level (+1/0), 4.42 eV above the valence-band top and 0.21 eV below the conduction-band bottom. That isn't among the levels above, since the state at a charge of 0 misses being stable by 0.29 eV where it comes nearest. In that state the electron traps itself. 39% of its orbital is on one Ge, with 34% in all on four O nearby. The Ge's 6 bonds to O, of 1.78 to 1.96 Å, lengthen by between 0.01 and 0.47 Å. The Ge moves 0.21 Å relative to those neighbours. Farther out, one H at 2.28 Å moves most, by 0.50 Å.", "With the Fermi level at the valence-band top, the formation energy is 2.44 eV at a charge of 0. By these runs that charge is never stable.", "H₂ is taken as no richer than at 1000 K and 1 bar, and all else is at 0 K. Steam and hydrogen's other gaseous compounds are counted only as solids at 0 K, so in a crystal that hydrogen reduces easily the true formation energy is higher. With the Fermi level less than 1.98 eV above the valence-band top its energy is below zero, so it would form until it had pushed the Fermi level back.", "Another form of this crystal is 2 meV per atom lower, so this one may be unstable to a distortion that this supercell can't hold."]}, "run_times": {"this_property": ["Our DFT code, r²SCAN single point (16 atoms, 60 k-points): 7 s on 4 vCPUs (AMD EPYC).", "Our DFT code, HSE06 single point with band energies (16 atoms, 36 k-points, bands at 1 k-point): 27 s on 16 vCPUs (AMD EPYC).", "Our DFT code, r²SCAN single point with band energies (16 atoms, 120 k-points, bands at 4 k-points): 8 s on 16 vCPUs (AMD EPYC).", "Our DFT code, r²SCAN DFPT Γ-point phonons, permittivity and Born charges with their ground state (16 atoms, 60 k-points, 60-point k-mesh for the density and further k-points of its own for the field's response): 38 s on 16 vCPUs (AMD EPYC).", "pydefect, finite-size charge corrections, 15 runs: 2 to 4 s each on 4 vCPUs (AMD EPYC), summing to 40 s.", "Its runs, timed or not, include those on the perfect crystal, and any on an element, but not those behind its hull of competing phases."]}}